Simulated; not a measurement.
{"film": "amorphous Si₄O₅N₂", "guest": "Mg", "method": "Plane-wave PAW DFT in our DFT code, at Γ, in fixed periodic cells with one added atom of the guest. Many starts were proposed by a learned potential, and r²SCAN found every structure here, with a cutoff of 330 eV, coarse grids and a held total spin. Energies are single points at those structures, with a free spin and the program's search for lower electronic states, in r²SCAN, r²SCAN+rVV10 and PBEsol at 570 eV, and in HSE06 and DD-PBE0 at 510 eV. (The cutoffs are smooth, and the program's warnings quote their upper ends, 10% higher.) Another method may prefer another site, spin or path than r²SCAN's. DD-PBE0 is PBE0 with 1/ε∞ of exact exchange, here 0.39. A full shell with a wide gap was tested for a magnetic state only in r²SCAN. There is no spin–orbit coupling, and no thermal or zero-point term. A cell's highest filled and lowest empty Kohn–Sham levels are given where they lie at the guest, shifted for its images, which can put them outside the gap.", "cells": "The film is modelled by 6 periodic cells, with no surface, which were chosen from 32 for a low energy, a wide gap and few dangling bonds. First learned NEP potentials quenched them from the melt at a median rate of about 4 K/ps and a chosen density, with springs against gas molecules, and the learned PET-MAD-S 1.6 annealed those. r²SCAN, in an earlier build of our DFT code, then aged each by keeping whichever of over 100 local disturbances lowered it, and r²SCAN+rVV10 relaxed it to zero stress. This record uses 2 of them.", "check_against_measurements": "We found no measured energy of solution or charge level to check these against. Ten ions' bonds in silica, two silicate glasses and As₂Se₃ were a mean of 3.7% from those in X-ray absorption, and mostly too long, which missed our mark of 3%. The measured ions have compensating charges nearby, which these lack, and six are in a glass of another composition.", "known_errors": "Cells scatter by a median 0.14 eV, and in 10 trials another seed's first search moved the stablest energy by a mean of 0.15 eV (each about 6% of a typical one), and at worst by 0.65 eV. In cells four times as large, 9 energies at charge +1 moved by a mean of 0.02 eV (about 1%), 16 at +2 by 0.10 eV (2%), and 10 at higher charges by 0.25 eV (5%), and at worst by 0.53 eV. About a tenth of charged sites have a potential that is centred away from the guest, and can be further off. VASP's r²SCAN, at the same structures, differed from 21 energies of solution by a mean of 0.04 eV (1.5%). A search twice as hard found a site over 0.1 eV lower for 16 of 81 charges, and ended that much higher for 3. Real films have rarer and deeper sites, and other defects, than a few small cells do, and their density may differ.", "film_alone": {"atoms_in_a_cell": {"N": 20, "O": 50, "Si": 40}, "density_g_per_cm3": 2.5, "r²SCAN_permittivity_at_Γ_as_a_median_of_three_cells": {"static": 4.71, "optical": 2.55}, "gap_at_Γ_eV": {"r²SCAN": 4.7, "r²SCAN+rVV10": 4.6, "PBEsol": 4.09, "HSE06": 5.65, "DD-PBE0": 7.7}}, "definitions": "An energy of solution is that of moving one atom from its own crystal (hcp Mg, relaxed in each semilocal method on a dense mesh), or from the vacuum, to the lowest site found in a cell. Any electrons go to or from the middle of that method's gap. A real contact sets another Fermi level, and each eV higher adds the charge × 1 eV, so a negative energy needn't mean that the metal dissolves. A charge is the whole cell's, and needn't be the guest's oxidation state. Its images are corrected by Kumagai and Oba's scheme. Charges from 0 to +2 were tried. A learned potential relaxed over 100 starts in a cell, in its voids and its bonds, and at each charge r²SCAN relaxed the lowest few and some others. In cell 2 r²SCAN also started from low sites found there for Mn and Zn. The guest replaces no atom, so a slow reaction with the film could end lower. A charge has values only if r²SCAN leaves no loose electron, hole or spin in the film in at least half of the cells, though the film's own bonds may take up or give a pair of electrons. A level under 0 or over the gap lies in a band. Two of the film's atoms count as bonded up to 0.33 Å over their covalent radii's sum, unless both are Si, Ge, B or P and they share two or more N, O or C neighbours. A bond is listed as broken or made only if their distance also changes by over 0.5 Å, and a metal's contacts with metals, Si or Ge aren't listed.", "stablest_charge_at_mid-gap": {"r²SCAN": "0", "r²SCAN+rVV10": "0", "PBEsol": "0", "HSE06": "0", "DD-PBE0": "0"}, "its_mean_energy_of_solution_eV": {"from_its_crystal": {"r²SCAN": -0.64, "r²SCAN+rVV10": -0.77, "PBEsol": -0.56}, "from_the_free_atom": {"r²SCAN": -2.35, "r²SCAN+rVV10": -2.58, "PBEsol": -2.28, "HSE06": -1.92, "DD-PBE0": -1.85}}, "mean_charge_levels_over_the_valence_edge_eV": {"r²SCAN": {"+2/+1": 1.77, "+1/0": 1.84}, "r²SCAN+rVV10": {"+2/+1": 1.76, "+1/0": 1.84}, "PBEsol": {"+2/0": 1.58}, "HSE06": {"+2/0": 2.5}, "DD-PBE0": {"+2/+1": 3.67, "+1/0": 3.74}}, "methods_agree_on": {"the_stablest_charge": true, "the_sign_from_its_crystal": true, "the_sign_from_the_free_atom": true}, "by_charge": {"0": {"mean_from_its_crystal_eV": {"r²SCAN": -0.64, "r²SCAN+rVV10": -0.77, "PBEsol": -0.56}, "mean_from_the_free_atom_eV": {"r²SCAN": -2.35, "r²SCAN+rVV10": -2.58, "PBEsol": -2.28, "HSE06": -1.92, "DD-PBE0": -1.85}, "r²SCAN_lowest_sites": {"cell 1": {"from_its_crystal_eV": -0.35, "film's_bonds_changed": {"broken": {"Si–N": 1, "Si–O": 2}, "made": {"Si–O": 1, "Si–Si": 1}}, "neighbours_Å": "O 1.98, O 2.05, O 2.07, N 2.14", "cell's_moment_μB": 0, "atoms_within_3.6_Å_of_the_guest_xyz": "O -0.55 1.89 -0.14; O -2.03 0.01 0.29; O 0.26 -0.40 2.01; N -0.29 -2.11 0.22; Si -2.10 1.56 -0.29; Si -0.53 -1.88 1.88; N -0.60 0.68 -3.01; Si 1.27 0.42 2.97; O 1.41 1.86 2.29; Si -2.98 -1.23 0.70; O 2.98 1.44 0.29; Si -1.37 -3.21 -0.45; Si -2.29 1.04 -2.51; N -2.25 -1.63 2.27"}, "cell 2": {"from_its_crystal_eV": -0.93, "film's_bonds_changed": {"broken": {"Si–N": 1}}, "neighbours_Å": "N 2.00, O 2.03, O 2.04, O 2.15", "guest's_Bader_charge_e": 1.75, "cell's_moment_μB": 0, "highest_filled_level": {"over_the_film's_valence_edge_eV": 0.87, "share_on_the_guest": 0.01}, "atoms_within_3.6_Å_of_the_guest_xyz": "N -1.71 -0.43 -0.95; O 1.18 0.19 1.65; O 1.55 1.18 -0.60; O -0.21 1.97 0.84; Si 1.51 1.85 1.05; Si -1.92 0.75 -2.15; O 2.21 -1.95 0.88; Si -1.44 2.14 1.87; O -0.51 0.99 -2.99; Si 2.31 -0.88 2.09; Si -2.83 -1.71 -0.84; O -1.37 0.98 2.99; Si 2.26 1.82 -1.93; O -2.74 2.02 0.93"}}}, "+1": {"mean_from_its_crystal_eV": {"r²SCAN": -0.13, "r²SCAN+rVV10": -0.3, "PBEsol": 0.16}, "mean_from_the_free_atom_eV": {"r²SCAN": -1.84, "r²SCAN+rVV10": -2.12, "PBEsol": -1.55, "HSE06": -1.52, "DD-PBE0": -1.74}, "r²SCAN_lowest_sites": {"cell 1": {"from_its_crystal_eV": 0.27, "charge_correction_in_that_eV": 0.38, "film's_bonds_changed": {"broken": {"Si–N": 1}}, "neighbours_Å": "N 1.95, N 2.08, O 2.08, O 2.12", "guest's_Bader_charge_e": 1.74, "cell's_moment_μB": 1.0, "highest_filled_level": {"over_the_film's_valence_edge_eV": 0.11, "share_on_the_guest": 0.0}, "lowest_empty_level": {"over_the_film's_valence_edge_eV": 2.78, "share_on_the_guest": 0.0}, "atoms_within_3.6_Å_of_the_guest_xyz": "N -0.61 1.84 0.13; N 0.95 -1.35 1.27; O 0.05 -0.66 -1.98; O 2.03 0.62 -0.09; Si 2.52 -0.71 0.70; Si -0.48 2.41 -1.41; Si -1.85 1.96 1.24; Si 0.42 -2.90 0.58; O -1.28 1.06 2.52; N 1.00 1.82 -2.26; Si -0.01 0.67 -3.02; O -1.21 -2.83 0.56; O -2.35 -1.65 -1.43; Si 2.36 1.79 -1.24; N 1.07 -2.94 -1.00; O -1.33 1.53 -2.59; Si 0.51 -2.20 -2.46; O -3.12 1.25 0.48; Si 1.56 -1.13 2.98"}, "cell 2": {"from_its_crystal_eV": -0.53, "charge_correction_in_that_eV": 0.36, "film's_bonds_changed": {"broken": {"Si–N": 2, "Si–O": 1}, "made": {"Si–O": 2}}, "neighbours_Å": "N 1.94, N 1.95, O 2.10", "guest's_Bader_charge_e": 1.73, "cell's_moment_μB": 1.0, "atoms_within_3.6_Å_of_the_guest_xyz": "N 1.91 -0.07 -0.32; N -1.37 1.31 -0.45; O 0.71 0.92 1.75; Si 2.29 0.91 1.01; Si -2.43 1.62 0.82; Si -1.88 1.31 -2.03; Si 2.69 -1.14 -1.38; Si -0.31 1.29 3.00; O -0.57 -1.43 -3.07; N -1.77 1.93 2.38; O -3.44 0.35 0.80; N 0.88 2.98 -1.76"}}}, "+2": {"mean_from_its_crystal_eV": {"r²SCAN": 0.44, "r²SCAN+rVV10": 0.24, "PBEsol": 0.36}, "mean_from_the_free_atom_eV": {"r²SCAN": -1.27, "r²SCAN+rVV10": -1.57, "PBEsol": -1.36, "HSE06": -1.27, "DD-PBE0": -1.56}, "r²SCAN_lowest_sites": {"cell 1": {"from_its_crystal_eV": 0.28, "charge_correction_in_that_eV": 1.34, "film's_bonds_changed": {"broken": {"Si–N": 1}, "made": {"Si–O": 1}}, "neighbours_Å": "N 2.00, O 2.08, N 2.33", "guest's_Bader_charge_e": 1.77, "cell's_moment_μB": 0, "atoms_within_3.6_Å_of_the_guest_xyz": "N -0.20 -1.74 0.95; O -1.80 1.04 -0.13; N -0.27 0.86 -2.15; O 0.55 -0.04 2.69; Si -1.99 1.13 -1.82; Si -0.04 -1.57 2.64; N 0.82 -1.94 -2.38; Si 0.14 -0.60 -3.18; Si -1.21 -2.98 0.40; Si -3.15 1.04 0.82; O -2.95 0.05 2.05"}, "cell 2": {"from_its_crystal_eV": 0.61, "charge_correction_in_that_eV": 1.44, "film's_bonds_changed": "none", "neighbours_Å": "O 1.99, O 2.09, O 2.16, N 2.18, O 2.66", "guest's_Bader_charge_e": 1.78, "cell's_moment_μB": 0, "atoms_within_3.6_Å_of_the_guest_xyz": "O -1.19 0.93 1.30; O 1.06 1.64 -0.74; O 1.28 -1.23 1.23; N -0.10 -1.96 -0.96; O -1.28 -1.48 1.80; Si 1.32 -2.39 0.04; O 1.43 -0.58 -2.50; Si -1.33 -0.08 2.62; Si 0.12 -1.57 -2.66; O -1.19 2.88 -0.34; Si -1.91 2.42 1.05; Si 2.77 1.63 -0.69; Si 0.34 3.19 -0.82; Si 1.20 -1.37 2.91; N 0.13 -0.12 3.43; O 3.33 0.18 -1.01"}}}}, "doubts": ["Some of these results are doubtful; see the notes after them."], "notes_on_the_results": {"doubts": ["No lower charge than the stablest was tried.", "At charge 0, the cells' sites rank quite differently in DD-PBE0 than in r²SCAN, so the mean there is probably too high, and its levels unsure.", "At charge +1 in cell 2, in r²SCAN, r²SCAN+rVV10, PBEsol, HSE06 and DD-PBE0, much of the spin lies in the film, away from the guest."]}, "run_times": ["the guest's starting places, by geometry alone, 2 runs: 19 to 21 s each on 4 vCPUs (Intel Xeon).", "relaxations with a learned potential, and not DFT, 12 runs (111 atoms): 5 to 31 s each on one shared H100.", "relaxations at each charge, in r²SCAN at the searches' cutoff, in our DFT code, 2 runs (111 atoms): 1,065 to 1,239 s each on 8 vCPUs (AMD EPYC, AMD EPYC 9755).", "single points in r²SCAN, then r²SCAN+rVV10, then PBEsol, with the search for lower states, in our DFT code, 8 runs (110 to 111 atoms): 59 to 331 s each on 8 vCPUs (AMD EPYC, AMD EPYC 9755).", "single points in HSE06, then DD-PBE0, with the search for lower states, in our DFT code, 2 runs (110 atoms): 13 s each on one H200.", "relaxations of the film with the guest taken out, in r²SCAN at the searches' cutoff, in our DFT code, 3 runs (110 atoms): 275 to 362 s each on 4 vCPUs (AMD EPYC 9755).", "single points in r²SCAN, with the search for lower states, in our DFT code, 2 runs (110 atoms): 81 to 96 s each on 8 vCPUs (AMD EPYC 9755).", "single points in HSE06, then DD-PBE0, with the search for lower states, in our DFT code, 4 runs (111 atoms): 14 to 21 s each on one H100.", "relaxations at each charge, in r²SCAN at the searches' cutoff, in our DFT code, 3 runs (111 atoms): 176 to 309 s each on 4 vCPUs (AMD EPYC 9755).", "single points in HSE06, then DD-PBE0, with the search for lower states, in our DFT code, 2 runs (111 atoms): 102 to 231 s each on 16 vCPUs (AMD EPYC, Intel Xeon).", "the free atom in r²SCAN, in our DFT code (1 atoms): 39 s on 8 vCPUs (AMD EPYC).", "the free atom in r²SCAN+rVV10, in our DFT code (1 atoms): 51 s on 8 vCPUs (AMD EPYC).", "the free atom in PBEsol, in our DFT code (1 atoms): 7 s on 8 vCPUs (AMD EPYC).", "the free atom in HSE06, in our DFT code (1 atoms): 27 s on 8 vCPUs (AMD EPYC).", "the free atom in DD-PBE0, in our DFT code (1 atoms): 55 s on 8 vCPUs (Intel Xeon).", "the guest's own crystal, relaxed in r²SCAN, in our DFT code (2 atoms): 18 s on 8 vCPUs (AMD EPYC).", "the guest's own crystal, relaxed in r²SCAN+rVV10, in our DFT code (2 atoms): 13 s on 8 vCPUs (AMD EPYC).", "the guest's own crystal, relaxed in PBEsol, in our DFT code (2 atoms): 9 s on 8 vCPUs (AMD EPYC)."]}